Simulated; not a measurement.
{"formula": "NbCoRuRh", "space_group": "Pmmm", "property": "relaxed structure and formation energy", "method": {"name": "r²SCAN", "program": "dft", "known_error": "On magnetic metals in our tests, it missed measured formation enthalpies by 0.08 eV per atom and volumes by 2% on average. Its competing phases and elements may have used any of our builds. Put on one zero, their energies agreed within 0.13 meV per atom in nine of ten, but about one magnetic run in fifty ended in another state."}, "notes": ["A learned potential took the relaxation's first steps, and DFT finished it. No distortion of lower symmetry was looked for, except any that an order of spins or orbitals brings, so the crystal may be unstable against one.", "The hull is built from a list of measured and predicted phases of these elements, in the same method. Most of those were relaxed by a learned potential and then loosely by DFT, which in a few left the potential's cell as it was.", "In our tests the cohesive energies of 22 transition metals missed by 0.4 eV per atom on average, and a compound carries its elements' errors in proportion.", "The states at the Fermi level are averaged over about 0.1 eV.", "Our list of phases has no other structure of this formula, so none was compared.", "r²SCAN puts the magnetic metals Cr, Fe and Co too low in energy beside many of their compounds, so one that has been made can seem unstable, most of all where that element is among its competing phases. In our tests, the formation energies of CoSb, Co₂P, Zr₂Co, HfCo₂, FeGe, FeSi and Cr₃Si lay about 0.1 to 0.2 eV per atom above measured ones, but those of Pt's alloys with Cr or Fe (CrPt₃, FePt, FePt₃ and Fe₃Pt) lay about as far below.", "r²SCAN can give a metal moments that are too large, or that the real one lacks, and can choose the wrong order."], "values": {"formation_energy_eV_per_atom": -0.261, "energy_above_hull_meV_per_atom": 55, "cohesive_energy_eV_per_atom": 5.99, "band_gap_eV": 0.0, "states_at_fermi_level_per_eV_per_atom": 0.72, "unenhanced_sommerfeld_coefficient_mJ_per_K2_per_mol_of_atoms": 1.69, "density_g_per_cm3": 10.65, "volume_Å3_per_atom": 13.87, "magnetic_order": "antiferromagnetic", "kind_of_order_is_decided_in_this_method": true, "net_moment_μB_per_formula_unit": 0.0, "dimensions_of_bonding": 3, "is_polar": false, "nearest_neighbours_Å": {"Co–Ru": 2.67, "Nb–Rh": 2.67}, "neighbours": {"Nb": "4 Rh at 2.67 Å, 4 Ru at 2.68 Å and 4 Co at 2.75 Å [cuboctahedron]", "Co": "4 Ru at 2.67 Å, 4 Rh at 2.68 Å and 4 Nb at 2.75 Å [cuboctahedron]", "Ru": "4 Co at 2.67 Å, 4 Nb at 2.68 Å and 4 Rh at 2.75 Å [cuboctahedron]", "Rh": "4 Nb at 2.67 Å, 4 Co at 2.68 Å and 4 Ru at 2.75 Å [cuboctahedron]"}, "shortest_distances_of_other_pairs_Å": {"Nb–Nb": 3.67, "Co–Co": 3.67, "Ru–Ru": 3.67, "Rh–Rh": 3.67}, "lowest_mixture_of_other_formulas": [{"formula": "NbRh3", "space_group": "P6_3/mmc", "share_of_atoms": 0.333, "formation_energy_eV_per_atom": -0.582, "structure_is_from": "the Materials Project"}, {"formula": "Nb3Ru5", "space_group": "Pbam", "share_of_atoms": 0.333, "formation_energy_eV_per_atom": -0.292, "structure_is_from": "our own calculations"}, {"formula": "Co", "share_of_atoms": 0.25}, {"formula": "NbRu", "space_group": "Immm", "share_of_atoms": 0.083, "formation_energy_eV_per_atom": -0.309, "structure_is_by_analogy": true}], "energy_above_that_mixture_meV_per_atom": 55}, "structure": {"cell": {"a": 3.671, "b": 3.905, "c": 3.869}, "sites": [["Nb", "1a", 0, 0, 0], ["Co", "1g", 0, 0.5, 0.5], ["Ru", "1f", 0.5, 0.5, 0], ["Rh", "1d", 0.5, 0, 0.5]], "relaxed_in": "r²SCAN", "before_relaxation": {"source": "a calculated one from the Alexandria database", "space_group": "Pmmm", "cell": {"a": 3.79, "b": 3.829, "c": 3.866}, "sites": [["Nb", "1a", 0, 0, 0], ["Co", "1g", 0, 0.5, 0.5], ["Ru", "1f", 0.5, 0.5, 0], ["Rh", "1d", 0.5, 0, 0.5]]}}, "notes_on_the_results": {"notes": ["The formation energy is relative to bcc Nb, ferromagnetic fcc Co (lower in r²SCAN than its usual form), hcp Ru and fcc Rh."]}, "run_times": {"relaxation_and_ground_state": ["The learned potential PET-OMat, first guess at the structure, which DFT may not use (4 atoms): 9 s on 4 vCPUs (AMD EPYC).", "r²SCAN single point, 17 runs: from 6 s (4 atoms, 588 k-points, light settings) to 18 s (8 atoms, 294 k-points, spin-polarised, light settings) on 4 vCPUs (AMD EPYC), summing to 3.6 min.", "r²SCAN single point (8 atoms, 800 k-points, spin-polarised): 16 s on 16 vCPUs (AMD EPYC).", "r²SCAN relaxation, 3 runs (spin-polarised): from 12 s (4 atoms, 686 k-points, 6 steps) to 29 s (4 atoms, 3,744 k-points, 5 steps) on 16 vCPUs (AMD EPYC), summing to 58 s.", "r²SCAN single point with band energies (8 atoms, 800 k-points, bands at 304 k-points, spin-polarised): 19 s on 16 vCPUs (AMD EPYC).", "Together these used 40 vCPU-minutes."]}}